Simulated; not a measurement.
{"compound": "Ga(hfac)3", "formula": "C15H3F18GaO6", "g_per_mol": 690.9, "ligands_with_charges_guessed_from_their_bond_lengths": {"hfac": "FC(F)(F)C(=O)C=C([O-])C(F)(F)F, bound by 2 O in the start"}, "crystal": "This packing is hypothetical. The start is the measured structure of Cr(hfac)3 (at 91 K, Philip G. Jessop et al., 2002, doi:10.1021/ic020057h; COD 4318157), with its Cr replaced by Ga. A real crystal of the compound, if there is one, may pack or join in another way, which would probably make it less volatile. As it's used here, it's in P2_1/c and is made of molecules, with 4 C15H3F18GaO6 in a primitive cell.", "method": "Plane-wave PAW DFT in VASP 6.6.1, at 520 eV, without spin–orbit coupling. rev-vdW-DF2 relaxed the crystal, with its cell and in its starting symmetry unless a mode at Γ proved clearly unstable, and the free molecule. r²SCAN-D4, r²SCAN+rVV10 and, in all but the dearest crystals, PBE0-D4 are single points on those structures. The compound is taken to stay this crystal and to evaporate whole: melting, other crystal forms, the loss of a ligand and decomposition weren't calculated, so a value doesn't show that it can be sublimed. Each molecule is in a cube that keeps it over 9 Å from its images, with a dipole correction. The crystal's k-mesh is 2×2×1 for its energies, in a primitive cell of 8.8×12.9×19.1 Å, and repeats over at least 10.5 Å for its relaxation. PBE0's exact exchange is cut off at 7 Å in both phases. No larger or smaller molecule was tried in the vapour. Every method shares rev-vdW-DF2's harmonic vibrations. The crystal has no thermal expansion or disorder, which overstates the entropy of sublimation and the pressure. The gas is ideal, with one conformer and any mirror image. Above its melting point the real pressure is the liquid's, which is lower. The vibrations come from finite differences, of 0.007 Å in the gas and 0.015 Å in the crystal, in a cell of 344 atoms at one k-point, with Phonopy and no dipole–dipole correction. Imaginary modes count as real, and none as under 8 cm⁻¹. By our own approximation, each group that can turn has a weak further spring, so that its entropy tends to a free rotor's and doesn't grow without limit.", "known_errors": ["In a check against measurements, rev-vdW-DF2 met our marks for enthalpies and temperatures, but missed our mark for changes between like compounds. They're mostly halides, carbonyls, cyclopentadienyls and β-diketonates, with no amide or alkoxide. Some vibrations, single points and gases' shapes were redone after its first scores.", "On 69 measured crystals the enthalpy's mean error was 13% in rev-vdW-DF2, 13% in r²SCAN-D4, 19% in r²SCAN+rVV10 and 11% in PBE0-D4, with biases of +8%, +3%, +17% and +3%. Part of that is the measurements', as two of one compound differ by 13% on average, in the 39 that have several. In rev-vdW-DF2 the change between 92 like pairs was off by 14 kJ/mol (81% of its mean size), with the right sign in 40 of the 53 changes of 10 kJ/mol or more.", "On 29, the kelvins at which a measured pressure is reached were off by 8%, 12%, 8% and 12%, in that order of methods, and the pressures by a mean 1.0, 1.6, 1.0 and 1.7 powers of ten. For the 16 metal-organics, hypothetical packings included, log10 of the calculated pressure over the measured one averaged +1.2, +1.9, +0.1 and +2.4, and 9 M(acac)3's entropies of sublimation were 12 to 20% too high, which r²SCAN+rVV10's high enthalpies offset.", "Hypothetical packings were off by 24% in 25 enthalpies and 15% in 6 temperatures, in rev-vdW-DF2. The worst temperature, ZrBr4's, was off by -44%.", "A second DFT program, our DFT code, repeated 44 early crystals' static energies on the same structures. It differed by a mean 1.5% in r²SCAN+rVV10, but was always lower in rev-vdW-DF2: by 4 to 7% for compounds with carbon, and by up to 18% for halides.", "In small crystals, 680 eV (six tested) or finer grids (five) moved the static energies by 0.6% at most. Another 3 Å on the least vacuum and the mesh's least repeat (eleven) moved them by up to 0.3%, or 2% in SbI3. A larger cell for the vibrations moved six crystals' entropies by up to 1.6%, and their lowest optical modes by up to 7%, but in 39 whose first cell had forces of over 0.04 eV/Å it moved the entropy by up to 6%, and in 17 of those a low mode by 10 to 58%. ", "For a random 30 early molecules of over 35 atoms, a longer search of the gas's shapes, from another seed, gained at most 0.6 kJ/mol (0.3% of the static energy). "], "spin": {"net_unpaired_electrons": "0", "about": "No other spin of the crystal's own molecule was calculated."}, "sublimation": [{"change": "Ga(hfac)3, crystal → Ga(hfac)3, gas", "static_energy_kJ_per_mol": {"rev-vdW-DF2": 123.7, "r²SCAN-D4": 127.5, "r²SCAN+rVV10": 157.0, "PBE0-D4": 108.1, "range": "48.9 kJ/mol, 38% of their mean size"}, "enthalpy_at_298_K_kJ_per_mol": {"rev-vdW-DF2": 118.3, "r²SCAN-D4": 122.1, "r²SCAN+rVV10": 151.6, "PBE0-D4": 102.8, "range": "48.8 kJ/mol, 39% of their mean size"}, "entropy_at_298_K_and_1_bar_J_per_mol_K": 314, "zero_point_change_kJ_per_mol": -3.6}], "vapour_pressure_over_the_crystal": {"°C": [0, 25, 50, 100], "log10_Pa": {"r²SCAN-D4": [-1.9, 0.0, 1.7, 4.3], "r²SCAN+rVV10": [-7.6, -5.2, -3.1, 0.2], "PBE0-D4": [1.7, 3.4, 7.0]}, "K_at_which_it_is_133_Pa_(1_Torr)": {"rev-vdW-DF2": 321, "r²SCAN-D4": 331, "r²SCAN+rVV10": 412, "PBE0-D4": 279, "range": "133 K, 40% of their mean size"}}, "parts_of_the_first_static_energy_kJ_per_mol": {"parting_the_rigid_molecules_in_rev-vdW-DF2": 128.8, "their_relaxing_in_the_gas_in_rev-vdW-DF2": -5.1, "the_D4_term_of_r²SCAN-D4": 78.4, "the_D4_term_of_PBE0-D4": 127.1}, "in_rev-vdW-DF2": {"mean_bonds_Å": {"relaxed_crystal": {"Ga–O": 1.977}, "gas": {"Ga–O": 1.975}}, "crystal": {"density_g_per_cm3": 2.128, "short_contacts_between_molecules_Å": {"F···C": 2.97, "F···H": 2.47, "F···F": 2.75, "Ga···F": 4.0}, "lowest_optical_modes_at_Γ_cm-1": "10 15 17 18 23 23 24 25 25 26 27 28", "space_group": "P2_1/c", "hall_symbol": "-P 2ybc", "cell_Å_and_degrees": [8.768, 12.9, 20.707, 90.0, 112.983, 90.0], "fractional_sites": "Ga 0.7463 0.9854 0.7765; F 0.6823 0.3145 0.8616; F 0.8463 0.2757 0.9700; F 0.9496 0.2955 0.8899; F 0.6212 0.8115 0.9417; F 0.6429 0.9465 0.0094; F 0.8669 0.8674 0.0113; F 0.6151 0.1113 0.5169; F 0.7840 0.9802 0.5617; F 0.8636 0.1388 0.5982; F 0.2215 0.1701 0.6559; F 0.1564 0.0424 0.5791; F 0.1806 0.0130 0.6873; F 0.3173 0.9487 0.8385; F 0.2678 0.8456 0.9125; F 0.3047 0.7807 0.8213; F 0.8293 0.6453 0.6513; F 0.6387 0.7601 0.5946; F 0.6025 0.6572 0.6721; O 0.7955 0.1221 0.8228; O 0.7112 0.9218 0.8558; O 0.7842 0.0431 0.6956; O 0.5076 0.0219 0.7335; O 0.9838 0.9464 0.8209; O 0.6913 0.8531 0.7244; C 0.7539 0.0748 0.9270; C 0.4975 0.0606 0.6185; C 0.9700 0.7970 0.7494; C 0.7878 0.1427 0.8818; C 0.7225 0.9695 0.9114; C 0.6676 0.0582 0.6355; C 0.4310 0.0461 0.6693; C 0.0488 0.8704 0.8013; C 0.7978 0.7944 0.7149; C 0.8183 0.2583 0.9019; C 0.7100 0.8979 0.9687; C 0.7323 0.0735 0.5771; C 0.2441 0.0667 0.6475; C 0.2371 0.8612 0.8433; C 0.7177 0.7124 0.6578; H 0.7552 0.1041 0.9765; H 0.4143 0.0779 0.5649; H 0.0438 0.7387 0.7368"}, "gas": {"Ga(hfac)3": {"search": "The learned potential OrbMol-v2 relaxed 16 shaken starts, with any groups turned, and no other isomer tried. DFT relaxed the shape that it has in the crystal's start, and the potential's lowest. They ended within 0.3 kJ/mol.", "ligand_atoms_at_bonding_distance": "Ga has 6 O", "dipole_D": 0.17, "symmetry_within_0.3_Å": {"symmetry_number": 2, "is_chiral": true}, "lowest_modes_cm-1": "7 9 14 16 16 17 18 20 21 23 24 24", "structure_Å": "Ga 0.096 0.025 -0.135; F 2.313 -2.738 -3.141; F 3.740 -1.200 -3.796; F 3.911 -2.072 -1.787; F -0.081 3.455 -3.234; F 1.911 3.076 -4.077; F 1.716 3.962 -2.074; F -2.436 -3.948 2.295; F -1.394 -2.381 3.430; F -0.242 -3.952 2.410; F -2.657 -2.175 -3.285; F -4.215 -2.584 -1.788; F -3.840 -0.523 -2.447; F 3.281 0.330 3.200; F 3.448 2.300 2.240; F 2.413 2.099 4.169; F -2.201 2.567 3.925; F -3.175 0.830 2.993; F -3.118 2.760 1.939; O 1.437 -1.013 -1.132; O 0.350 1.599 -1.287; O -0.196 -1.510 1.083; O -1.326 -0.615 -1.348; O 1.521 0.661 1.076; O -1.284 1.006 0.900; C 2.011 0.667 -2.750; C -2.229 -2.313 0.090; C 0.107 1.637 2.753; C 2.082 -0.593 -2.149; C 1.162 1.666 -2.267; C -1.234 -2.251 1.069; C -2.181 -1.514 -1.056; C 1.324 1.236 2.197; C -1.100 1.492 2.064; C 3.030 -1.659 -2.731; C 1.176 3.056 -2.934; C -1.334 -3.155 2.313; C -3.246 -1.704 -2.153; C 2.631 1.497 2.970; C -2.412 1.931 2.743; H 2.637 0.877 -3.612; H -3.047 -3.017 0.211; H 0.101 2.094 3.738"}}}, "doubts": ["Some of these results are doubtful; see the notes after them."], "notes_on_the_results": {"doubts": ["Free Ga(hfac)3 has 3 modes under 15 cm⁻¹ in size. Unless it's only a group's turning, such a mode swings too far in the harmonic model, and each may overstate the pressure two to four times."]}, "run_times": ["r²SCAN single point on a molecule, to choose its spin, in VASP (43 atoms): 86 s on 16 vCPUs (AMD EPYC).", "rev-vdW-DF2 relaxation of a crystal and its cell in VASP (172 atoms): 5,309 s on 16 vCPUs (AMD EPYC).", "rev-vdW-DF2 force constants of a crystal by finite differences in VASP, 33 runs (344 atoms): 3,838 to 7,151 s each on 32 vCPUs (AMD EPYC, Intel Xeon).", "phonons and free energies from the force constants, in Phonopy (172 atoms): 6 s on 4 vCPUs (AMD EPYC).", "single points on a crystal, up to r²SCAN+rVV10, in VASP (172 atoms): 1,385 s on 16 vCPUs (AMD EPYC).", "single points on a crystal, up to PBE0, in VASP (172 atoms): 11,327 s on 32 vCPUs (AMD EPYC).", "rev-vdW-DF2 single point on a molecule in its crystal's shape, in VASP (43 atoms): 352 s on 16 vCPUs (AMD EPYC).", "a search of a molecule's shapes, with the learned potential OrbMol-v2 (43 atoms): 73 s on 8 vCPUs (AMD EPYC).", "rev-vdW-DF2 relaxation of a molecule in VASP, 2 runs (43 atoms): 1,539 to 3,228 s each on 16 vCPUs (AMD EPYC).", "rev-vdW-DF2 force constants of a molecule by finite differences in VASP, 6 runs (43 atoms): 2,817 to 4,163 s each on 16 vCPUs (AMD EPYC, Intel Xeon).", "single points on a molecule, up to r²SCAN+rVV10, in VASP (43 atoms): 1,154 s on 16 vCPUs (AMD EPYC).", "single points on a molecule, up to PBE0, in VASP (43 atoms): 1,188 s on 16 vCPUs (AMD EPYC)."]}